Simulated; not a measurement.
{"formula": "InAl2CrS6", "space_group": "C2/c", "property": "magnetocrystalline anisotropy and orbital moments", "method": {"name": "r²SCAN with spin–orbit coupling, in the projected form, by second variation", "program": "dft", "known_error": "On insulators with first-row d³ or high-spin d⁵ ions in our tests, it missed the measured anisotropy by up to 0.35 meV per magnetic atom. On eight of those in the DFT code, second variation missed by up to 0.13 meV, which was half of that crystal's measured value, and gave the wrong sign for one with a tiny anisotropy. r²SCAN has no unique form for spins that can tilt. On 60 random magnets with small cells, in the DFT code but with older PAW data and coarser k-meshes, the spin–orbit part in its multicollinear form, which we trust less, differed from the projected form's by a median of 21%, and had the other sign for 6. In the projected form, second variation came within 10% of self-consistent runs for 56 of the 58 of those that had both."}, "notes": ["These values belong to the calculated collinear order, which may well not be the real one, and another order would have others.", "The anisotropy is for 0 K, and includes the dipolar energy. We haven't tested the orbital moments against measurements.", "An element's sites are numbered as they come in the structure.", "The remaining notes are on the crystal's structure and ground state.", "r²SCAN can choose the wrong magnetic order, or give one to a crystal that really has none."], "caution": "Some of these results are doubtful; see the notes after them.", "values": {"anisotropy_constant_MJ_per_m3": 0.014, "anisotropy_energy_meV_per_magnetic_atom": 0.018, "easy_axis": "[1 0 −4]", "hard_axis": "[0.87 0 1]", "direction_is_clear_of_the_known_error": false, "spin_magnetisation_T": 0.17, "orbital_moments_μB": {"spins along [1 0 −4]": {"Cr": -0.018}, "spins along b": {"Cr": -0.019}}}, "structure": {"cell": {"a": 11.897, "b": 10.916, "c": 6.349, "beta": 101.59}, "sites": [["In", "4e", 0, 0.2294, 0.25], ["Al", "8f", 0.1922, 0.0933, 0.8007], ["Cr", "4e", 0, 0.5888, 0.25], ["S", "8f", 0.1096, 0.4198, 0.1169], ["S", "8f", 0.1253, 0.2649, 0.6251], ["S", "8f", 0.1334, 0.0753, 0.1112]], "relaxed_in": "r²SCAN", "starting_structure": "a calculated one from the Alexandria database"}, "ground_state": {"method": "r²SCAN", "program": "dft", "energy_above_hull_meV_per_atom": 45, "magnetic_order": "ferromagnetic", "kind_of_order_is_decided_in_this_method": false}, "notes_on_the_results": {"notes": ["Spin–orbit coupling is added to the collinear state by second variation. In r²SCAN the spin moments within atomic spheres are Cr 2.77, S1 −0.05 μB. Without spin–orbit coupling, and on a rough k-mesh, the gap is about 1.5 eV.", "The easiest direction comes out as [1 0 −4]. Spins along b cost 0.0180 meV per magnetic atom more, and along [0.87 0 1], the hardest, 0.0488. The barrier between the first two is K = 0.0143 MJ/m³. K is less than semilocal functionals usually miss by in an insulator, so which direction is easier isn't settled.", "In meV per magnetic atom, the energy along b less that along [1 0 −4] is made of +0.0056 from spin–orbit coupling in second variation and +0.0125 from the dipolar fields between the atoms (without a sample's shape). Half the change in each element's spin–orbit energy is In +0.0015, Al +0.0000, Cr +0.0065, S −0.0023. That splits what two elements cause together equally between them, and would add up to the first part if second order were exact.", "Orbital moments are means over a site's atoms, projected on orthogonalised (Löwdin) atomic orbitals, in second variation, and positive where parallel to the atom's spin.", "The anisotropy field 2|K|/M would be 0.208 T and the hardness 0.77, but no field, magnetic hardness or energy product is given as a value, since K's sign isn't settled.", "The dipolar part is summed over the spin density of the run without spin–orbit coupling. It leaves out each atom's field on itself, taking an atom to be all the points that lie nearest to it. With touching spheres as the atoms, it would be +0.0119 meV per magnetic atom, in place of +0.0125.", "In its projected form, r²SCAN sees the spin density only along the direction that is being tested, so a tilt of the spins away from that direction has no exchange field.", "The finest k-mesh has 240 points, with a smearing of 0.05 eV. The directions are compared by their free energies at that smearing. The PAW data and the cutoff, of 528 eV, are the defaults of the DFT code.", "The remaining notes are on the crystal's structure and ground state.", "The magnetic order is undecided, since the lowest states are too close to rank with confidence.", "The gap depends on the order: in r²SCAN and on the same k-points, another state, with opposed spins and no net moment, has a gap that is 0.07 eV wider.", "Without a U, the gap in r²SCAN of a compound with moments on an open d shell can be several times too narrow."]}, "run_times": {"this_property": ["r²SCAN single point (20 atoms, 30 k-points, spin-polarised): 32 s on 4 vCPUs (Intel Xeon).", "NumPy and SciPy, dipolar sum over the spin density: 22 s on 4 vCPUs (Intel Xeon).", "r²SCAN single point with force-theorem magnetic anisotropy, continued from the converged state, 2 runs (20 atoms, 30 k-points, spin-polarised): 87 s and 3.4 min (240-point k-mesh for the non-self-consistent bands) on 4 vCPUs (Intel Xeon).", "Together these used 23 vCPU-minutes."]}}